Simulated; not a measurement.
{"material": "amorphous Tm₂O₃ on monolayer MoSe₂", "family": "amorphous insulators on monolayer channels", "design": {"channel": "MoSe2", "host": "Tm", "guest": null, "share": 0.4, "nitrogen": 0}, "what": "one periodic stack of amorphous Tm₂O₃ and monolayer MoSe₂, with two interfaces", "formula": "Mo12Tm46H8O73Se24", "method": "A stack is periodic, with one perfect trigonal prismatic sheet of 12 formula units between the two faces of a film of the insulator. The film was melted and quenched alone by the learned potential PET-MAD, with every mass set to 25 u, and four hydrogens on each face, which extra anions balance (two H₂O in an oxide). Restraints kept it within 21 Å, the anions apart, and each hydrogen on an anion near its face. That potential, with D3's dispersion, laid the sheet on the film and set the stack's height. Then r²SCAN+rVV10 relaxed its atoms for up to about eight steps at Γ, and r²SCAN at one other k-point lined up the sheet and the film's middle by the potentials at their atoms. The insulator's edges are medians over 6 cells of the glass alone, which PET-MAD quenched and r²SCAN relaxed. They are from PBE0 with 1/ε∞ of exact exchange, in one snapshot of PET-MAD's zero-point and 300 K vibrations. The sheet is cut from the 2H crystal, as r²SCAN+rVV10 relaxes that. Its edges are the free sheet's in HSE06, each moved as spin–orbit coupling moves r²SCAN's. The code is our DFT code, but for the crystal, the spin–orbit shifts and the glass's ε∞, which are VASP's.", "check_against_measurements": {"summary": "This method failed its check, against 20 barriers for holes by photoemission on MoS₂ and WS₂ of one or more layers. A change of insulator was 1.31 eV off (root mean square), where 0.5 was allowed and predicting no change gives 1.28. The values were 1.0 eV off, and the worst, one each of TiO₂ and ZnO, 2.5 eV. Three changes of channel on silica were 0.95 eV off, against 0.57. Six conduction edges by internal photoemission were from 0.4 eV too low to 1.4 eV too high. These figures are from before hydrogen was tethered to the anions in the melt. The channel's gap, which the barrier for electrons subtracts, is unchecked, as are the density, the permittivity and the bonds.", "properties": {}}, "known_limit": "Where our DFT code holds a lanthanide's 4f shell in the core, it uses pslibrary's PAW files with an added f projector. That projector was set by agreement with VASP, so a repeat in VASP isn't wholly independent.", "caveats": ["The barriers rest on the dipoles of the film's faces, which the potential and the assumed amount of hydrogen set, and the standard errors leave that out. The potential feels no long-range field, and nothing keeps a film unpolarised. So a stack's barriers are for the film's middle, between faces whose own can differ by 2 eV. An insulator that is grown on a sheet may meet it quite differently, and its screening of the sheet's gap isn't included.", "A stack has a gap if r²SCAN gives it over 0.3 eV at its one k-point. The others are averaged in, and the mean is unsound if they are the majority.", "The learned potential treated Tm as Lu. DFT has Tm with its 4f shell in the core, so the edges leave out any 4f levels.", "By our own rule, a cell is partly crystallised if its cations' strongest Bragg peak is over half a perfect crystal's. Glassy ones have 0.15 to 0.4 of it, and some lie between.", "The hybrid's gaps of these glasses can miss those of real films by about 2 eV either way. Silica's is 9.9 eV against a measured 8.9 (Afanas'ev and Stesmans, 2000).", "The quick quench leaves defects in some films, such as molecules of water, or silicon with under four anions."], "this_stack": {"electron_barrier_ev": 2.904, "hole_barrier_ev": 0.954, "r2scan_gap_at_one_k_point_ev": 1.712}, "mean_of_all_stacks": {"electron_barrier_ev": 2.892, "hole_barrier_ev": 0.966, "percent_with_a_gap": 100.0}, "partly_crystallised": false, "strongest_bragg_peak_of_the_cations": 0.418, "closest_pair_across_without_hydrogen": {"atoms": "Se–O", "angstrom": 2.72}, "hydrogens_on_no_anion": 0, "oxygens_with_two_or_more_hydrogens": 0, "quench_ps": 14.7, "structure_from_learned_potential": {"lattice_angstrom": [[11.46, 0.0, 0.0], [-5.73, 9.924, 0.0], [0.0, 0.0, 23.302]], "sites_fractional": [["Mo", 0.1732, 0.6552, 0.0552], ["Se", 0.838, 0.3217, 0.9855], ["Se", 0.8389, 0.3205, 0.1275], ["Mo", 0.3399, 0.9885, 0.0551], ["Se", 0.0053, 0.6546, 0.9862], ["Se", 0.0068, 0.6558, 0.1273], ["Mo", 0.1728, 0.1563, 0.0547], ["Se", 0.8422, 0.8251, 0.9841], ["Se", 0.8375, 0.8217, 0.126], ["Mo", 0.3387, 0.4865, 0.0539], ["Se", 0.0061, 0.1566, 0.9836], ["Se", 0.0066, 0.1551, 0.1254], ["Mo", 0.5043, 0.8214, 0.0528], ["Se", 0.1721, 0.4873, 0.9844], ["Se", 0.174, 0.4886, 0.126], ["Mo", 0.504, 0.3203, 0.056], ["Se", 0.1718, 0.9877, 0.9844], ["Se", 0.1739, 0.9904, 0.1258], ["Mo", 0.6734, 0.6551, 0.0537], ["Se", 0.3394, 0.3204, 0.9833], ["Se", 0.338, 0.3221, 0.1263], ["Mo", 0.8402, 0.9898, 0.055], ["Se", 0.5058, 0.6539, 0.9822], ["Se", 0.5062, 0.6554, 0.1216], ["Mo", 0.671, 0.1553, 0.0563], ["Se", 0.3367, 0.8211, 0.9829], ["Se", 0.3404, 0.8216, 0.1258], ["Mo", 0.8385, 0.488, 0.0568], ["Se", 0.5062, 0.1553, 0.9847], ["Se", 0.5045, 0.1547, 0.1271], ["Mo", 0.0063, 0.8223, 0.0562], ["Se", 0.6712, 0.4843, 0.9856], ["Se", 0.6708, 0.4899, 0.1269], ["Mo", 0.0058, 0.3215, 0.0554], ["Se", 0.6735, 0.9912, 0.9836], ["Se", 0.6699, 0.9847, 0.1247], ["O", 0.5099, 0.6641, 0.2431], ["Tm", 0.6848, 0.723, 0.7483], ["O", 0.5353, 0.4191, 0.4744], ["O", 0.7272, 0.9383, 0.5692], ["O", 0.6075, 0.6536, 0.4014], ["O", 0.4903, 0.6778, 0.7013], ["O", 0.7397, 0.5415, 0.2863], ["O", 0.0314, 0.5079, 0.8852], ["O", 0.8491, 0.0272, 0.2365], ["O", 0.449, 0.793, 0.5717], ["Tm", 0.2347, 0.9885, 0.3332], ["Tm", 0.5541, 0.0436, 0.3571], ["Tm", 0.9785, 0.8554, 0.8537], ["O", 0.9522, 0.5713, 0.6214], ["Tm", 0.4096, 0.5364, 0.4332], ["O", 0.2629, 0.053, 0.4252], ["O", 0.7551, 0.806, 0.3063], ["O", 0.5412, 0.8432, 0.3378], ["O", 0.0701, 0.5939, 0.4955], ["Tm", 0.9253, 0.5584, 0.8352], ["O", 0.8157, 0.5383, 0.3963], ["O", 0.0876, 0.6297, 0.3473], ["O", 0.3491, 0.0695, 0.6186], ["Tm", 0.1642, 0.2998, 0.5174], ["Tm", 0.466, 0.434, 0.5643], ["O", 0.1513, 0.1289, 0.3351], ["O", 0.6364, 0.6438, 0.5449], ["Tm", 0.5682, 0.1827, 0.6239], ["Tm", 0.2679, 0.6459, 0.5267], ["O", 0.0049, 0.075, 0.6096], ["Tm", 0.6539, 0.3159, 0.4952], ["O", 0.8441, 0.8747, 0.8013], ["O", 0.2457, 0.471, 0.7459], ["Tm", 0.5562, 0.3083, 0.7687], ["O", 0.7432, 0.1894, 0.5796], ["Tm", 0.8506, 0.1901, 0.282], ["O", 0.8197, 0.6482, 0.8743], ["O", 0.7568, 0.866, 0.6753], ["O", 0.0144, 0.8652, 0.3617], ["O", 0.345, 0.503, 0.521], ["O", 0.5697, 0.2254, 0.413], ["O", 0.565, 0.5418, 0.6439], ["Tm", 0.7289, 0.6263, 0.4663], ["O", 0.7864, 0.2646, 0.3516], ["Tm", 0.6414, 0.8834, 0.2548], ["O", 0.6401, 0.0652, 0.2715], ["O", 0.4593, 0.1508, 0.3061], ["Tm", 0.9577, 0.9743, 0.2918], ["O", 0.9862, 0.1274, 0.4804], ["Tm", 0.1774, 0.3323, 0.3458], ["O", 0.9434, 0.3068, 0.6617], ["O", 0.5553, 0.9945, 0.6546], ["Tm", 0.2924, 0.0296, 0.5233], ["O", 0.8433, 0.6791, 0.7027], ["O", 0.1232, 0.0452, 0.8257], ["O", 0.283, 0.3695, 0.6342], ["O", 0.4541, 0.1086, 0.7962], ["Tm", 0.5887, 0.7465, 0.6157], ["Tm", 0.7576, 0.5763, 0.6136], ["O", 0.6605, 0.0065, 0.4393], ["O", 0.4931, 0.395, 0.3483], ["O", 0.0677, 0.3201, 0.2659], ["Tm", 0.3088, 0.7045, 0.3564], ["O", 0.076, 0.9225, 0.5064], ["O", 0.2392, 0.8265, 0.5536], ["Tm", 0.2265, 0.162, 0.6412], ["Tm", 0.3287, 0.869, 0.6398], ["O", 0.3495, 0.8834, 0.7351], ["Tm", 0.0262, 0.7255, 0.544], ["O", 0.1378, 0.8722, 0.6769], ["Tm", 0.9787, 0.4977, 0.4193], ["O", 0.2562, 0.3219, 0.4316], ["Tm", 0.1276, 0.4498, 0.8273], ["O", 0.9798, 0.2562, 0.808], ["O", 0.0732, 0.8675, 0.2597], ["O", 0.7479, 0.3502, 0.8191], ["O", 0.8958, 0.7834, 0.589], ["O", 0.8384, 0.8473, 0.4531], ["O", 0.6587, 0.2507, 0.7095], ["O", 0.2161, 0.6556, 0.67], ["O", 0.3734, 0.2402, 0.7166], ["O", 0.5603, 0.8443, 0.7891], ["Tm", 0.8656, 0.187, 0.4266], ["Tm", 0.8591, 0.2965, 0.7452], ["Tm", 0.8081, 0.0816, 0.642], ["O", 0.0131, 0.5058, 0.7631], ["Tm", 0.1511, 0.4458, 0.6593], ["Tm", 0.9532, 0.8864, 0.6685], ["Tm", 0.9354, 0.6744, 0.3223], ["O", 0.3454, 0.6824, 0.4421], ["O", 0.5084, 0.1123, 0.525], ["Tm", 0.4144, 0.455, 0.7109], ["O", 0.0483, 0.3609, 0.3991], ["Tm", 0.5924, 0.9831, 0.528], ["O", 0.2861, 0.2165, 0.5443], ["Tm", 0.562, 0.0233, 0.7476], ["Tm", 0.9014, 0.9427, 0.5377], ["O", 0.8443, 0.3283, 0.4787], ["Tm", 0.0548, 0.0098, 0.4265], ["Tm", 0.7068, 0.866, 0.391], ["O", 0.5727, 0.5068, 0.7712], ["O", 0.7847, 0.0879, 0.7349], ["O", 0.3136, 0.6438, 0.841], ["Tm", 0.915, 0.4014, 0.5669], ["Tm", 0.3507, 0.6986, 0.7507], ["Tm", 0.9712, 0.081, 0.7795], ["O", 0.3464, 0.9019, 0.3554], ["O", 0.8199, 0.5429, 0.5224], ["O", 0.8802, 0.0671, 0.3546], ["Tm", 0.4031, 0.2614, 0.4153], ["O", 0.0924, 0.0714, 0.7141], ["O", 0.6144, 0.366, 0.5844], ["O", 0.3418, 0.5322, 0.344], ["Tm", 0.6669, 0.366, 0.3406], ["Tm", 0.0347, 0.6694, 0.7056], ["O", 0.1101, 0.4297, 0.5664], ["O", 0.0517, 0.7622, 0.7996], ["Tm", 0.2477, 0.017, 0.7611], ["Tm", 0.5849, 0.5901, 0.311], ["H", 0.1043, 0.3281, 0.228], ["H", 0.4756, 0.1373, 0.2667], ["H", 0.4203, 0.6101, 0.2284], ["H", 0.0934, 0.8631, 0.2198], ["H", 0.5561, 0.8394, 0.8303], ["H", 0.7322, 0.2995, 0.8541], ["H", 0.3056, 0.6963, 0.8713], ["H", 0.7397, 0.6095, 0.8973]]}, "structure_after_r2scan": {"lattice_angstrom": [[11.46, 0.0, 0.0], [-5.73, 9.924, 0.0], [0.0, 0.0, 23.302]], "sites_fractional": [["Mo", 0.1823, 0.6419, 0.0488], ["Se", 0.8491, 0.3085, 0.9787], ["Se", 0.85, 0.3086, 0.1219], ["Mo", 0.3507, 0.9752, 0.0493], ["Se", 0.0153, 0.6445, 0.9791], ["Se", 0.0171, 0.6416, 0.1217], ["Mo", 0.183, 0.1427, 0.0492], ["Se", 0.8515, 0.8123, 0.9801], ["Se", 0.8473, 0.8078, 0.122], ["Mo", 0.3505, 0.4741, 0.048], ["Se", 0.0156, 0.142, 0.9782], ["Se", 0.0179, 0.143, 0.1216], ["Mo", 0.5158, 0.8067, 0.0477], ["Se", 0.1824, 0.4741, 0.9779], ["Se", 0.1854, 0.4762, 0.1199], ["Mo", 0.516, 0.3075, 0.0496], ["Se", 0.1821, 0.9744, 0.9784], ["Se", 0.1861, 0.9781, 0.1209], ["Mo", 0.6834, 0.6407, 0.0483], ["Se", 0.3497, 0.3067, 0.9771], ["Se", 0.3498, 0.3093, 0.1206], ["Mo", 0.8503, 0.9773, 0.051], ["Se", 0.5173, 0.6406, 0.9759], ["Se", 0.5169, 0.6397, 0.1177], ["Mo", 0.6825, 0.1418, 0.0507], ["Se", 0.3489, 0.8086, 0.9774], ["Se", 0.3506, 0.8076, 0.1201], ["Mo", 0.8497, 0.4754, 0.05], ["Se", 0.5177, 0.1419, 0.9782], ["Se", 0.5155, 0.1416, 0.1215], ["Mo", 0.0168, 0.8099, 0.0516], ["Se", 0.6823, 0.4724, 0.9781], ["Se", 0.6822, 0.4753, 0.121], ["Mo", 0.0162, 0.3084, 0.0497], ["Se", 0.6847, 0.9773, 0.9784], ["Se", 0.6794, 0.9716, 0.1209], ["O", 0.5004, 0.6763, 0.2381], ["Tm", 0.6849, 0.727, 0.7492], ["O", 0.5323, 0.4287, 0.4769], ["O", 0.7255, 0.9462, 0.5723], ["O", 0.6044, 0.6579, 0.4014], ["O", 0.4905, 0.6855, 0.7044], ["O", 0.7233, 0.5441, 0.2867], ["O", 0.0319, 0.4997, 0.8902], ["O", 0.8505, 0.0401, 0.2355], ["O", 0.4462, 0.7999, 0.5742], ["Tm", 0.2318, 0.9944, 0.3334], ["Tm", 0.5556, 0.0551, 0.3598], ["Tm", 0.9676, 0.8539, 0.8594], ["O", 0.9506, 0.5748, 0.6217], ["Tm", 0.4066, 0.5409, 0.4354], ["O", 0.2559, 0.0561, 0.4256], ["O", 0.7499, 0.8109, 0.305], ["O", 0.537, 0.8489, 0.3378], ["O", 0.0673, 0.5932, 0.4944], ["Tm", 0.9368, 0.5658, 0.8388], ["O", 0.8091, 0.5433, 0.3961], ["O", 0.0818, 0.6424, 0.3476], ["O", 0.3446, 0.0657, 0.6204], ["Tm", 0.1631, 0.3005, 0.5245], ["Tm", 0.4664, 0.4411, 0.5674], ["O", 0.1495, 0.1352, 0.3338], ["O", 0.6387, 0.6519, 0.5478], ["Tm", 0.5626, 0.1894, 0.6286], ["Tm", 0.2637, 0.6477, 0.5288], ["O", 0.0091, 0.0816, 0.6126], ["Tm", 0.65, 0.3197, 0.4967], ["O", 0.8389, 0.8749, 0.8048], ["O", 0.245, 0.4707, 0.7492], ["Tm", 0.5505, 0.3074, 0.7737], ["O", 0.7378, 0.1958, 0.5818], ["Tm", 0.8548, 0.2015, 0.2881], ["O", 0.8033, 0.6372, 0.8691], ["O", 0.7598, 0.8723, 0.6779], ["O", 0.0079, 0.8725, 0.3613], ["O", 0.3428, 0.5072, 0.5237], ["O", 0.5589, 0.2311, 0.4153], ["O", 0.5682, 0.5527, 0.6473], ["Tm", 0.7253, 0.6314, 0.4675], ["O", 0.769, 0.265, 0.3538], ["Tm", 0.6405, 0.8937, 0.2551], ["O", 0.6422, 0.075, 0.2723], ["O", 0.46, 0.1596, 0.3043], ["Tm", 0.9552, 0.9806, 0.2911], ["O", 0.9847, 0.1345, 0.4835], ["Tm", 0.1821, 0.3403, 0.3438], ["O", 0.9379, 0.3091, 0.6663], ["O", 0.5563, 0.0002, 0.6579], ["Tm", 0.2888, 0.0308, 0.525], ["O", 0.8437, 0.6821, 0.7053], ["O", 0.1113, 0.0427, 0.8327], ["O", 0.2825, 0.373, 0.6351], ["O", 0.4421, 0.1056, 0.7994], ["Tm", 0.5878, 0.7543, 0.618], ["Tm", 0.7571, 0.5831, 0.6148], ["O", 0.6588, 0.014, 0.44], ["O", 0.4746, 0.3974, 0.3507], ["O", 0.0698, 0.3265, 0.2628], ["Tm", 0.3058, 0.7144, 0.3585], ["O", 0.0722, 0.9256, 0.5066], ["O", 0.2334, 0.8267, 0.556], ["Tm", 0.2324, 0.1655, 0.6454], ["Tm", 0.3295, 0.8692, 0.6415], ["O", 0.3472, 0.8817, 0.738], ["Tm", 0.0227, 0.7278, 0.5421], ["O", 0.1362, 0.8687, 0.683], ["Tm", 0.9707, 0.5, 0.4172], ["O", 0.2428, 0.3286, 0.4339], ["Tm", 0.1339, 0.4447, 0.8307], ["O", 0.976, 0.2555, 0.8129], ["O", 0.0702, 0.8727, 0.259], ["O", 0.7515, 0.3603, 0.8234], ["O", 0.9, 0.7899, 0.5911], ["O", 0.8331, 0.8538, 0.455], ["O", 0.6556, 0.249, 0.7159], ["O", 0.2142, 0.6547, 0.6722], ["O", 0.3942, 0.2581, 0.711], ["O", 0.5569, 0.8453, 0.7938], ["Tm", 0.8654, 0.1905, 0.429], ["Tm", 0.8561, 0.2985, 0.7503], ["Tm", 0.8014, 0.0867, 0.6456], ["O", 0.0191, 0.5106, 0.7679], ["Tm", 0.1467, 0.4446, 0.6619], ["Tm", 0.9565, 0.892, 0.6706], ["Tm", 0.9219, 0.68, 0.3233], ["O", 0.3425, 0.6871, 0.4439], ["O", 0.5049, 0.117, 0.5274], ["Tm", 0.4174, 0.4609, 0.7125], ["O", 0.0304, 0.3584, 0.3857], ["Tm", 0.5911, 0.9906, 0.5298], ["O", 0.2921, 0.2215, 0.5453], ["Tm", 0.5578, 0.0235, 0.7511], ["Tm", 0.899, 0.9475, 0.5404], ["O", 0.8423, 0.3322, 0.4787], ["Tm", 0.0488, 0.0145, 0.4273], ["Tm", 0.7033, 0.8714, 0.3912], ["O", 0.57, 0.5109, 0.7776], ["O", 0.7825, 0.0902, 0.7395], ["O", 0.3118, 0.6463, 0.846], ["Tm", 0.9112, 0.4048, 0.567], ["Tm", 0.3475, 0.6985, 0.7543], ["Tm", 0.9683, 0.0811, 0.7822], ["O", 0.3467, 0.9128, 0.3581], ["O", 0.8169, 0.5457, 0.5228], ["O", 0.8751, 0.0686, 0.3557], ["Tm", 0.3928, 0.2663, 0.4204], ["O", 0.1007, 0.0717, 0.7199], ["O", 0.613, 0.3721, 0.5867], ["O", 0.3441, 0.5452, 0.3432], ["Tm", 0.6514, 0.3688, 0.3408], ["Tm", 0.0306, 0.664, 0.7044], ["O", 0.1068, 0.4339, 0.5695], ["O", 0.0642, 0.7767, 0.8069], ["Tm", 0.2289, 0.989, 0.7685], ["Tm", 0.5674, 0.5957, 0.3114], ["H", 0.0948, 0.3134, 0.2249], ["H", 0.486, 0.1358, 0.2685], ["H", 0.4041, 0.6269, 0.2338], ["H", 0.0923, 0.8658, 0.2197], ["H", 0.552, 0.8389, 0.835], ["H", 0.7418, 0.3113, 0.8585], ["H", 0.3005, 0.6994, 0.875], ["H", 0.7112, 0.5929, 0.8553]]}, "definitions": "The barrier for holes is the channel's valence edge less the insulator's, and that for electrons is the insulator's conduction edge less the channel's. By our own rule, the glass's valence edge passes over one filled level for every 20 anions, which in oxides usually puts it 0.2 to 0.7 eV under the highest, and with nitrogen can put it further. Its conduction edge passes over up to as many empty levels that are spread over fewer than ten atoms.", "run_times": ["r²SCAN and HSE06 on the channel in our DFT code, 2 runs (3 to 12 atoms): 10 to 58 s each on 16 vCPUs (AMD EPYC).", "melt, quench and vibrations of the glass with PET-MAD, 6 runs (100 atoms): 1,040 to 2,305 s each on 4 vCPUs (AMD EPYC, Intel Xeon).", "r²SCAN relaxation of the glass in our DFT code, 6 runs (100 atoms): 101 to 878 s each on 16 vCPUs (AMD EPYC, Intel Xeon).", "levels of the glass in our DFT code, once with HSE06 and twice with dielectric-dependent PBE0, 6 runs (100 atoms): 205 to 472 s each on 16 vCPUs (AMD EPYC, Intel Xeon).", "melt and quench of the film with PET-MAD, 16 runs (127 atoms): 1,389 to 2,762 s each on 4 vCPUs (AMD EPYC).", "relaxation of the sheet on the film with PET-MAD and D3, 16 runs (163 atoms): 242 to 741 s each on 4 vCPUs (AMD EPYC, Intel Xeon).", "r²SCAN+rVV10 relaxation of the stack in our DFT code, 16 runs (163 atoms): 78 to 341 s each on 16 vCPUs (AMD EPYC, Intel Xeon)."]}